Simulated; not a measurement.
{"step": "CH3CH(CH3)OH* → CH3C(CH3)OH* + H*", "covered_by": "CH2CHCH2*, 3 in the cell, or 2.9 a nm²", "face": "Ru(0001)", "about": "Part of a network of reactions for the thermal atomic layer deposition of Ru on itself. The slab was cut from the crystal at rev-vdW-DF2's lattice (a = 2.711, c = 4.276 Å), and is 6.4 Å thick, with its lowest 50% of atoms held. In rev-vdW-DF2's tests of this slab with Cl, CO and an adatom, a finer k-mesh than the energies' moved an energy of adsorption by up to 0.01 eV (0.5%), a wider cell (where the site was the same) by 0.01 eV (0.6%), and more held layers by 0.07 eV (3.3%), where the percentages are of those energies' mean size.", "method": "Plane-wave PAW DFT in our DFT code. rev-vdW-DF2 made the structures and vibrations, from starts that learned potentials proposed, and r²SCAN+rVV10, optB88-vdW and RPBE are single points on those structures. optB88-vdW is close kin to rev-vdW-DF2, so their agreement shows little. RPBE has no dispersion, so it binds large fragments too weakly, to the slab and to each other. A star marks what is adsorbed. Energies are electronic, with no zero-point energy unless they say so. PET-MAD ran with D3 dispersion. The slab is Ru64, with its lowest 32 atoms held, in a cell of 1.02 nm² by 25 Å, with a dipole correction. Its k-mesh is 2×2 shifted for structures and 3×3 shifted for energies, which are extrapolated from a Gaussian smearing of 0.2 eV. Each energy had a search for lower electronic states. rev-vdW-DF2's also tested for a magnet, and the other methods have spin only where it found one. In a bond or a structure the slab's atoms are marked (s) and the layer's (l), and z is from the slab's highest atom under the layer alone. Atoms count as bonded within 1.22 times the sum of their covalent radii plus 0.1 Å, and hollows of different stacking aren't told apart. Wavenumbers are with the slab held still, so by the reduced mass the stretch of a bond to one of its atoms is too low, by up to about half where that atom is much the lighter. The layer is held still too, so the stretch of a heavy atom's bond to one of its light atoms can be several times too low. The layer's copies are spectators, and whatever the equation names is added to them. Every structure has that same count, which stay whole on the slab but are arranged anew, and its energy is taken against the layer alone, as its own search arranged it, which needn't be the lowest way. What is added can squeeze the spectators into the rest of a small cell, which can cost more than on a wide face at this coverage. Only a metal atom that is added, bare or in a complex, may bond to spectators, and not if one of its ligands is their like. Any other bond to one counts as another species, and so as another step. Whether such a layer would form, or last at a process's temperature, isn't tested here. Each reactant and product is at its lowest found, in a cell of its own with the whole layer.", "the_layer_alone_in_rev-vdW-DF2": {"copies_by_their_bonds": {"C to 1 Ru (×3)": 2, "C to 1 Ru; C to 2 Ru (×2)": 1}}, "search": "The learned potential PET-MAD began 18 scans and 40 guesses with the bonds half made, tried tops in 112 further arrangements of the spectators, and refined the lowest. DFT tried 3 of its lowest paths, and a lower one may exist. Moves between sites, of the spectators too, are taken to be faster than the step.", "known_errors": ["Against 15 barriers of small molecules on Ru, Rh, Ir and NiAl, derived from measurements (three are those of functionals that match molecular beams, one of them RPBE), the mean absolute error was 0.41 eV (46% of the mean size) in rev-vdW-DF2, 0.50 (55%) in r²SCAN+rVV10, 0.35 (39%) in optB88-vdW and 0.16 (18%) in RPBE. On average rev-vdW-DF2 put the 7 from the gas 0.56 eV (77%) too low, the 5 splittings on the surface 0.29 eV (31%) too low and the 3 recombinations 0.28 eV (22%) too high. In rev-vdW-DF2, 29 differences between them of over 0.2 eV (0.87 on average) were 58% off, and 86% had the right sign. So rev-vdW-DF2 missed our pass mark (0.2 eV and 25%, with differences under 50% off and 85% right in sign). RPBE met it. Trends between faces are barely tested. No measured case had a halogen, a precursor or a large ligand, or was on Mo or a silicide.", "That check is of clean faces. Among spectators only two values were checked, water's binding among O on Ru and CO's barrier to burning among O on Rh (with 0.44 of a layer, against the measured 0.5), and the mean absolute error was 0.18 eV (20% of the mean size) in rev-vdW-DF2, 0.33 (37%) in r²SCAN+rVV10, 0.18 (21%) in optB88-vdW and 0.27 (30%) in RPBE. These are too few for a pass.", "A lower arrangement may exist. A fragment that is no step's reactant has seldom had such a start.", "Of 161 random states and tops on covered faces, a search twice as long from another seed found one lower by over 0.1 eV for 29 (18%), by 1.12 eV at most, and only a higher one for 25. It found one for 1 of the 2 that had none.", "In 14 random cases with no spin in the narrower cells, VASP's r²SCAN+rVV10 gave the saddles' heights over their two ends within 0.008 eV of this program's on average (1.0% of their mean size), and 0.04 eV at worst."], "outcome": "The top is a saddle that was converged on DFT's forces, with a negative curvature along its mode. DFT relaxations from its two sides gave the structures before and after it. Those could stop at 0.05 eV/Å, so either may be a shelf and no true minimum.", "top_above_the_reactants_eV": {"covered": {"rev-vdW-DF2": 0.96, "r²SCAN+rVV10": 0.94, "optB88-vdW": 1.06, "RPBE": 1.4, "range": "0.46 eV, 42% of their mean size (0.12 eV without RPBE)"}, "clean": {"rev-vdW-DF2": 0.81, "r²SCAN+rVV10": 0.78, "optB88-vdW": 0.92, "RPBE": 1.16}}, "top_above_the_free_molecule_eV": {"covered": {"rev-vdW-DF2": 0.29, "r²SCAN+rVV10": 0.11, "optB88-vdW": 0.27, "RPBE": 1.91, "range": "1.80 eV, 279% of their mean size (0.18 eV without RPBE)", "signs": "agree"}, "clean": {"rev-vdW-DF2": -0.1, "r²SCAN+rVV10": -0.32, "optB88-vdW": -0.05, "RPBE": 1.14}}, "rise_of_the_top_from_the_clean_face_eV": {"rev-vdW-DF2": 0.39, "r²SCAN+rVV10": 0.43, "optB88-vdW": 0.32, "RPBE": 0.77, "range": "0.45 eV, 94% of their mean size (0.11 eV without RPBE)", "signs": "agree"}, "rates": {"about": "By transition-state theory, at kT/h over the highest in free energy of the top and the two sides, with no tunnelling, diffusion or count of equivalent paths. Where two fragments meet, a constant is per site, and is to be multiplied by both coverages. The adsorbate's atoms vibrate harmonically on a rigid slab, with imaginary modes and those under 50 cm⁻¹ raised to that, which understates the entropy of what is loosely bound. They leave out the layer's own vibrations and the entropy of its arrangements. The products apart have no energy here, so no rise to them is counted.", "°C": [200, 300, 400], "forward": {"rev-vdW-DF2_zero_point_change_to_the_top_eV": -0.17, "rev-vdW-DF2_prefactor_over_the_top_at_300_°C_per_s": "7.0e+11", "log10_rate_constant_per_s": {"rev-vdW-DF2": [3.3, 4.9, 6.0], "r²SCAN+rVV10": [3.6, 5.1, 6.1], "optB88-vdW": [2.3, 4.0, 5.2], "RPBE": [-1.3, 1.0, 2.7], "range": [4.9, 4.1, 3.4], "range_without_RPBE": [1.3, 1.1, 0.9]}}, "from_the_gas": {"about": "Of an ideal gas that is trapped at every collision, and then either leaves or takes this step, on 15 sites a nm². It assumes a free way to where the path begins, which may be a ready hole in the layer, so the real chance may be orders of magnitude lower.", "collisions_per_site_and_s_at_10_Pa": [10000.0, 9500.0, 8700.0], "log10_chance_per_collision_if_the_way_in_is_free": {"rev-vdW-DF2": [-6.6, -6.2, -5.8], "r²SCAN+rVV10": [-4.7, -4.6, -4.5], "optB88-vdW": [-6.4, -6.0, -5.7], "RPBE": [-23.8, -20.4, -18.0], "range": [19.1, 15.8, 13.5], "range_without_RPBE": [1.9, 1.6, 1.3]}}}, "in_rev-vdW-DF2": {"apart": {"CH3CH(CH3)OH*": "no bond to the slab", "H*": "H to 3 Ru"}, "along_the_path": {"before": {"eV_against_the_top_on_the_structures_mesh": -0.97, "parting_C5–H6_Å": 1.12, "bonded": "no bond to the slab"}, "top": {"eV_against_the_top_on_the_structures_mesh": 0.0, "parting_C5–H6_Å": 1.56, "bonded": "C to 1 Ru; H to 1 Ru; O to 1 Ru"}, "after": {"eV_against_the_top_on_the_structures_mesh": -0.62, "parting_C5–H6_Å": 2.4, "bonded": "C to 1 Ru; H to 3 Ru; O to 1 Ru"}}, "at_the_top": {"bonds_to_the_slab_Å": {"C5–Ru(s)": [2.51], "H6–Ru(s)": [1.69], "O11–Ru(s)": [2.32]}, "own_bonds_Å": {"C1–C5": 1.51, "C5–C7": 1.52, "C5–O11": 1.45}, "bader_charge_e": -0.2, "bader_charges_e": {"C1": 0.04, "C5": 0.32, "C7": 0.02, "O11": -1.04}, "work_function_eV": {"the_layer_alone": 3.92, "with_it": 3.66}, "wavenumbers_cm-1": "948i 94 112 122 183 209 247 253 299 385 429 488 531 574 765 900 921 966 1057 1071 1124 1276 1335 1350 1377 1405 1429 1434 1771 2831 2890 2914 2973 3018 3035 3207", "to_the_nearest_spectators_Å": ["H2–H(l) 2.00", "H2–H(l) 2.08", "H4–H(l) 2.16"], "structure_Å": "C1 0.00 0.00 2.92; H2 1.05 0.20 3.14; H3 -0.58 0.12 3.86; H4 -0.36 0.76 2.20; C5 -0.19 -1.41 2.40; H6 0.39 -2.35 1.30; C7 0.27 -2.42 3.44; H8 -0.24 -2.24 4.40; H9 0.06 -3.46 3.12; H10 1.36 -2.34 3.60; O11 -1.62 -1.55 2.21; H12 -1.82 -2.51 2.03; Ru(s) 0.62 -1.26 0.03; Ru(s) -2.04 -1.26 -0.06; H(l) 2.77 -0.65 2.54; H(l) 2.08 1.67 2.08; H(l) -1.73 2.38 2.60"}}, "notes": ["CH3CH(CH3)OH* is bound differently on the clean face (O to 1 Ru), so the two faces' values are of unlike states.", "In RPBE the reactant lies above the free molecule at this structure, so barriers and rates from that state mean little there."], "doubts": ["The barrier to getting through the layer from the gas has no estimate here, and may be what limits this step."], "run_times": ["a search for a fragment's layers with the learned potential PET-MAD (136 atoms): 3,846 s on 16 vCPUs (AMD EPYC).", "anneals by molecular dynamics, and relaxations with a learned potential, and not DFT (88 atoms): 125 s on one shared H100.", "relaxations with a learned potential, and not DFT (88 atoms): 2 s on one shared H100.", "rev-vdW-DF2 relaxation of a slab in our DFT code, 4 runs (88 atoms): 64 to 194 s each on 16 vCPUs (AMD EPYC).", "rev-vdW-DF2 single point on a slab in our DFT code, with a search for lower electronic states, 3 runs (88 to 100 atoms): 24 to 266 s each on 16 vCPUs (AMD EPYC).", "a search for a fragment's poses with the learned potential PET-MAD (76 atoms): 499 s on 16 vCPUs (AMD EPYC).", "a search for a step's saddles with the learned potential PET-MAD, 2 runs (76 to 100 atoms): 849 to 1,424 s each on 16 vCPUs (AMD EPYC).", "a search for a fragment's poses among spectators with the learned potential PET-MAD (100 atoms): 643 s on 16 vCPUs (Intel Xeon).", "rev-vdW-DF2 search for a saddle and its ends in our DFT code, with the learned potential PET-MAD choosing the steps (100 atoms): 748 s on 16 vCPUs (AMD EPYC).", "r²SCAN+rVV10 single point on a slab in our DFT code, with a search for lower electronic states, 2 runs (88 to 100 atoms): 158 to 265 s each on 16 vCPUs (AMD EPYC, Intel Xeon).", "optB88-vdW single point on a slab in our DFT code, with a search for lower electronic states, 2 runs (88 to 100 atoms): 54 to 133 s each on 16 vCPUs (AMD EPYC, Intel Xeon).", "RPBE single point on a slab in our DFT code, with a search for lower electronic states, 2 runs (88 to 100 atoms): 42 to 142 s each on 16 vCPUs (AMD EPYC, Intel Xeon).", "rev-vdW-DF2 force constants of an adsorbate by finite differences in our DFT code, 2 runs (100 atoms): 575 to 817 s each on 16 vCPUs (AMD EPYC, Intel Xeon)."]}